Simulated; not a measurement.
{"formula": "Bi12GeO20", "space_group": "I23", "property": "the band gap in LAK, TASK, mTASK or HLE17, semilocal stand-ins for a hybrid", "method": {"name": "a meta-GGA made for gaps, starting from the crystal as relaxed in r²SCAN", "program": "VASP 6.6.1", "settings": {"functional": "mTASK"}, "run_in": "mTASK", "in_general": "Each meta-GGA is self-consistent on the ground state's structure and magnetic order, without spin–orbit coupling. Against measured gaps, our mean signed errors for s–p semiconductors and for insulators over 4.5 eV were: TASK +0.1 and −0.5 eV, mTASK +0.4 and +0.5, LAK −0.2 and −2.4, HLE17 −0.3 and −1.7, and r²SCAN −0.6 and −2.5. All were low for oxides with empty d shells, and TASK averaged −0.7 in oxides and fluorides. VASP gives the levels, and our own scripts find the band edges. Any check in GPAW calls Libxc through a wrapper of our own for LAK and HLE17, and makes some of its PAW files afresh.", "caveats": ["With Tl, Pb or Bi, mTASK's gaps lay 1.0 eV over the measured ones on average in our six tests, partly for want of spin–orbit coupling."]}, "notes": ["With Tl, Pb or Bi, mTASK's gaps lay 1.0 eV over the measured ones on average in our six tests, partly for want of spin–orbit coupling."], "values": {"band_gap_in_mTASK_in_eV": 4.04, "excess_of_the_least_direct_gap_over_the_band_gap_in_mTASK_in_eV": 0.32}, "structure": {"cell": {"a": 10.191}, "sites": [["Bi", "24f", 0.0165, 0.1762, 0.6813], ["Ge", "2a", 0, 0, 0], ["O", "8c", 0.1003, 0.1003, 0.1003], ["O", "8c", 0.3049, 0.3049, 0.3049], ["O", "24f", 0.0127, 0.3663, 0.2515]], "relaxed_in": "r²SCAN", "starting_structure": "a measured one from the Crystallography Open Database"}, "notes_on_the_results": {"notes": ["Band gap in mTASK, by VASP, on the structure that r²SCAN gave: 4.04 eV, indirect, from Γ to H. The least direct gap is 4.36 eV, at a point near k = (0.53, 0, 0). Here k is in the reciprocal axes of the conventional cell.", "Band gap in r²SCAN itself, by our DFT code in the ground state: 2.94 eV, indirect, from Γ to H."]}, "run_times": {"this_calculation": ["VASP, mTASK ground state and band-edge search (33 atoms, 3×3×3 k-mesh): 25 min on 16 vCPUs (AMD EPYC)."]}}